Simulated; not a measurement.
{"formula": "CaGaF6", "space_group": "Fm-3m", "property": "band gap", "method": {"name": "HSE06, without phonons or spin–orbit coupling", "program": "The DFT code, with its own PAW data", "known_error": "We have no test on such magnets, and in our tests on 44 magnetic insulators of 3d metals HSE06 missed the measured gap by 0.7 eV on average."}, "notes": ["The remaining notes are on the crystal's structure and ground state.", "r²SCAN can give a metal moments that are too large, or that the real one lacks, and can choose the wrong order."], "caution": "The crystal's structure or ground state is in some doubt; see the notes after the results.", "values": {"band_gap_eV": 0.59, "gap_type": null, "least_direct_gap_eV": null, "sizes_of_the_largest_moments_within_atomic_spheres_μB": {"F": 0.17}}, "structure": {"cell": {"a": 8.245}, "sites": [["Ca", "4a", 0, 0, 0], ["Ga", "4b", 0.5, 0.5, 0.5], ["F", "24e", 0.2722, 0, 0]], "relaxed_in": "r²SCAN", "starting_structure": "a calculated one from the Alexandria database"}, "ground_state": {"method": "r²SCAN", "program": "dft", "energy_above_hull_meV_per_atom": 155, "band_gap_eV": 0.0, "magnetic_order": "ferromagnetic", "kind_of_order_is_decided_in_this_method": false}, "notes_on_the_results": {"notes": ["By itself the majority spin has a gap of 9.45 eV, and the minority spin one of 0.59.", "The band edges were sought over the whole zone, but the least direct gap wasn't.", "HSE06's state is the lowest that the DFT code found in a search among other orbitals, spin states and valences, in the ground state's cell and magnetic order.", "It lies 25 meV per atom below the state that HSE06 reaches without a search, which has no gap.", "Its electrons have less symmetry than the structure, which wasn't relaxed in that state.", "A distortion would probably widen the gap.", "The search can miss a lower state, and doesn't try orders of the charges or orbitals that need a larger cell.", "The gap is from a k-mesh of 125 points, and changes by under 1% on one of 343.", "The structure was relaxed as a metal's, since r²SCAN leaves it no gap.", "The remaining notes are on the crystal's structure and ground state.", "The magnetic order is undecided, since the lowest states are too close to rank with confidence.", "The crystal's carriers and moments are those of holes in its anions' p bands. A functional without exact exchange spreads such holes too far, and so can a hybrid on the same symmetric structure. A real crystal would probably trap them, on single anions or in bonds between two, and not be a magnetic metal."]}, "run_times": {"this_property": ["HSE06 single point (8 atoms, 5×5×5 k-mesh, spin-polarised): 39 s on 16 vCPUs (Intel Xeon).", "HSE06 search for a lower state of the electrons (8 atoms, 5×5×5 k-mesh, spin-polarised): 12 min on 16 vCPUs (Intel Xeon).", "HSE06 single point with a search for the band edges (8 atoms, 5×5×5 k-mesh, spin-polarised): 36 s on 16 vCPUs (Intel Xeon).", "HSE06 single point with a search for the band edges, on a denser k-mesh (8 atoms, 7×7×7 k-mesh, spin-polarised): 81 s on 16 vCPUs (Intel Xeon).", "Together these used 3.8 vCPU-hours."]}}